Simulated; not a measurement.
{"formula": "PuHF", "space_group": "P4/nmm", "property": "relaxed structure and formation energy", "method": {"name": "r²SCAN", "program": "dft", "known_error": "On compounds of Pa to Cm in our tests, with or without rVV10, it missed over 50 measured formation enthalpies by 0.07 to 0.08 eV per atom and 147 volumes by 2.2% on average."}, "notes": ["A learned potential took the relaxation's first steps, and DFT finished it. No distortion of lower symmetry was looked for, except any that an order of spins or orbitals brings, so the crystal may be unstable against one.", "The hull is built from a list of measured and predicted phases of these elements, in the same method. Most of those were relaxed by a learned potential and then loosely by DFT, which in a few left the potential's cell as it was.", "In our tests the cohesive energies of Th to Cm missed by up to 1 eV per atom.", "The density takes Pu's mass number as 244.", "The states at the Fermi level are averaged over about 0.1 eV.", "The formation energy leaves out zero-point energy, which matters with so much hydrogen.", "The formation energy is relative to distorted δ-Pu (not its usual form, antiferromagnetic in r²SCAN, unlike the real metal), H₂ molecules and F₂ molecules.", "Our list of phases has no other structure of this formula, so none was compared.", "A partly filled 5f shell has several states in r²SCAN, and a calculation can end in one that is up to 0.1 eV per atom above the lowest, with another gap and another ranking of the magnetic orders. In our tests, r²SCAN's volumes for metals with moments on plutonium ran from 6% too small to 10% too large.", "The moments on plutonium are the spins alone, without the orbital moment, which opposes the spin and is usually as large or larger. The real moments on plutonium, and their order, may be quite different, and in many such metals they vanish. With five 5f electrons plutonium's real moment is about 1 μB at most, and with six it is zero, so a larger spin here doesn't mean a larger real moment.", "Plutonium has no stable isotope, so this crystal is radioactive.", "DFT can miss strong correlation in the 5f bands of plutonium, so the real states at the Fermi level may be quite different.", "Without a U, r²SCAN can turn an insulating oxide or halide with moments into a metal.", "r²SCAN can give a metal moments that are too large, or that the real one lacks, and can choose the wrong order."], "caution": "Some of these results are doubtful; see the notes after them.", "structure": {"origin_choice": 2, "cell": {"a": 3.894, "c": 5.787}, "sites": [["Pu", "2c", 0.25, 0.25, 0.2236], ["H", "2a", 0.75, 0.25, 0], ["F", "2b", 0.75, 0.25, 0.5]], "relaxed_in": "r²SCAN", "before_relaxation": {"source": "a calculated one from the Alexandria database", "space_group": "P4/nmm", "origin_choice": 2, "cell": {"a": 3.904, "c": 5.79}, "sites": [["Pu", "2c", 0.25, 0.25, 0.2214], ["H", "2a", 0.75, 0.25, 0], ["F", "2b", 0.75, 0.25, 0.5]]}}, "values": {"formation_energy_eV_per_atom": -2.116, "energy_above_hull_meV_per_atom": 68, "cohesive_energy_eV_per_atom": 4.27, "band_gap_eV": 0.0, "states_at_fermi_level_per_eV_per_atom": 0.53, "unenhanced_sommerfeld_coefficient_mJ_per_K2_per_mol_of_atoms": 1.24, "density_g_per_cm3": 9.99, "volume_Å3_per_atom": 14.63, "magnetic_order": "ferromagnetic", "kind_of_order_is_decided_in_this_method": false, "net_moment_μB_per_formula_unit": 5.96, "formation_energy_with_spin_orbit_eV_per_atom": -2.063, "band_gap_with_spin_orbit_eV": 0.0, "states_at_fermi_level_with_spin_orbit_per_eV_per_atom": null, "dimensions_of_bonding": 3, "is_polar": false, "nearest_neighbours_Å": {"Pu–H": 2.34, "Pu–F": 2.52}, "neighbours": {"Pu": "4 H at 2.34 Å and 4 F at 2.52 Å [PuH₄F₄ cube]", "H": "4 Pu at 2.34 Å", "F": "4 Pu at 2.52 Å"}, "shortest_distances_of_other_pairs_Å": {"Pu–Pu": 3.78}, "lowest_mixture_of_other_formulas": [{"formula": "PuH2", "space_group": "Fm-3m", "share_of_atoms": 0.5, "formation_energy_eV_per_atom": -0.638, "structure_is_from": "the Materials Project"}, {"formula": "PuF3", "space_group": "P6_3cm", "share_of_atoms": 0.444, "formation_energy_eV_per_atom": -4.194, "structure_is_by_analogy": true}, {"formula": "Pu", "space_group": "C2/m", "share_of_atoms": 0.056, "formation_energy_eV_per_atom": -0.025, "lies_below_the_elements_reference": true, "structure_is_from": "the Materials Project"}], "energy_above_that_mixture_meV_per_atom": 68}, "notes_on_the_results": {"notes": ["The values with spin–orbit coupling rest on a further run, with no atom moved and the spins started along c. All the others leave it out. With Pa to Cm we haven't tested the coupling's effect on the formation energy against measurement, and it can differ much between functionals and between programs. The states vary steeply with energy near the Fermi level, so their average can be far from the density at that level itself.", "Through its 4 H and 4 F, Pu shares edges with 12 Pu.", "The magnetic order is undecided, since the lowest states are too close to rank with confidence.", "A distortion to a lower symmetry strains the crystal by up to 0.3% and shifts atoms by up to 0.04 Å, which is averaged out in the structure that is given."]}, "run_times": {"relaxation_and_ground_state": ["The learned potential PET-OMat, first guess at the structure, which DFT may not use (6 atoms): 9 s on 4 vCPUs (AMD EPYC).", "r²SCAN single point, 13 runs (spin-polarised): from 19 s (6 atoms, 100 k-points) to 1.9 min (6 atoms, 972 k-points) on 4 vCPUs (Intel Xeon), summing to 12 min.", "r²SCAN single point, 8 runs (12 atoms, spin-polarised): from 10 s (192 k-points, light settings) to 1.8 min (250 k-points, light settings) on 16 vCPUs, summing to 6.7 min.", "r²SCAN relaxation, 5 runs (spin-polarised): from 20 s (6 atoms, 490 k-points, 6 steps) to 3.3 min (12 atoms, 240 k-points, 8 steps) on 16 vCPUs, summing to 8.2 min.", "r²SCAN single point with band energies (6 atoms, 972 k-points, bands at 389 k-points, spin-polarised): 79 s on 16 vCPUs (Intel Xeon).", "r²SCAN single point with density of states (6 atoms, 216 k-points, 1,728-point k-mesh for the density of states, spin-polarised): 35 s on 16 vCPUs (Intel Xeon).", "r²SCAN+SOC single point with density of states (6 atoms, 216 k-points, 1,728-point k-mesh for the density of states): 2.1 min on 16 vCPUs (Intel Xeon).", "Together these used 5.9 vCPU-hours."]}}